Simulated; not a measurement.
{"material": "amorphous Ti₀.₉Ga₀.₁O₁.₉₅ on 4H-SiC", "family": "amorphous insulators on GaN and silicon carbide", "design": {"channel": "4H-SiC", "host": "Ti", "guest": "Ga", "share": 0.1, "nitrogen": 0}, "what": "one periodic stack of amorphous Ti₀.₉Ga₀.₁O₁.₉₅ and 4H-SiC(0001), with two interfaces", "formula": "Ga4Ti31C120H24O80Si120", "method": "Quenched from the melt with the learned potential PET-MAD, and partly relaxed in r²SCAN with the channel's inner planes held. The barriers use this stack's line-up, HSE06 edges for the channel, and dielectric-dependent PBE0 edges for the vibrating glass. The channel is two mirrored halves, whose backs are capped with hydrogen and face each other across a gap.", "check_against_measurements": {"summary": "Barriers for holes were compared with 18 photoemission values from three groups, mostly of simple oxides on GaN. A change of insulator within one group's values was 0.63 eV off, against 1.03 eV for predicting no change, but among the metal oxides alone it was hardly better than predicting no change. Barriers for electrons failed the same check (1.6 eV off, no better than no change), and oxynitrides, the interface's own dipole and the other properties are unchecked.", "properties": {"barrier for holes": {"bar": "missed, with an error in a change of 0.63 eV, where 0.5 was allowed and predicting no change gives 1.03", "least_change_taken_as_resolved": "0.65 eV"}}, "failed": {"barrier for electrons": "an error in a change of 1.63 eV, against a bar of 0.50 and 1.60 for predicting no change"}}, "known_limit": "Against 12 measured cases on GaN and SiC, ten of this method's conduction edges were within about 0.8 eV, as often high as low. MgO's was about 3 eV too low, and that of an oxide of Al and Ti 1.5 eV too high. So a change in the barrier for electrons between insulators was no better than predicting none.", "caveats": ["By our own rule, a cell is partly crystallised if its cations' strongest Bragg peak is over half a perfect crystal's. Glassy ones have 0.15 to 0.4 of it, and some lie between.", "The hybrid's gaps of these glasses can miss those of real films by about 2 eV either way. Silica's is 9.9 eV against a measured 8.9 (Afanas'ev and Stesmans, 2000), and MgO's barriers on GaN are 2.3 eV for holes and 0.1 for electrons, against a measured 1.2 and 2.8 (Supardan and colleagues, 2019)."], "quench_ps": 14.4, "partly_crystallised": false, "strongest_bragg_peak_of_the_cations": 0.265, "barriers_ev": {"electrons": -0.112, "holes": 1.746}, "r2scan_gap_at_one_k_point_ev": 1.441, "largest_force_left_ev_angstrom": 0.207, "structure_from_learned_potential": {"lattice_angstrom": [[9.228, 5.328, 0.0], [-9.228, 5.328, 0.0], [0.0, 0.0, 47.48]], "sites_fractional": [["Si", 0.9945, 0.5026, 0.5785], ["Si", 0.1612, 0.8331, 0.5772], ["Si", 0.9965, 0.0015, 0.5767], ["Si", 0.1613, 0.3314, 0.5775], ["Si", 0.3306, 0.67, 0.579], ["Si", 0.3324, 0.1671, 0.577], ["Si", 0.4983, 0.5003, 0.5767], ["Si", 0.6634, 0.8325, 0.5755], ["Si", 0.4939, 0.998, 0.5792], ["Si", 0.6629, 0.3316, 0.5777], ["Si", 0.83, 0.6695, 0.5767], ["Si", 0.8289, 0.1671, 0.5771], ["C", 0.1629, 0.6662, 0.5646], ["C", 0.33, 0.9987, 0.5644], ["C", 0.1656, 0.1671, 0.564], ["C", 0.3293, 0.5012, 0.5653], ["C", 0.4961, 0.8344, 0.5645], ["C", 0.4984, 0.333, 0.5637], ["C", 0.6642, 0.6664, 0.5628], ["C", 0.8304, 0.0016, 0.5633], ["C", 0.6607, 0.164, 0.5646], ["C", 0.8285, 0.5002, 0.5644], ["C", 0.9972, 0.835, 0.5636], ["C", 0.9963, 0.336, 0.5644], ["Si", 0.166, 0.6662, 0.5247], ["Si", 0.3329, 0.9996, 0.5245], ["Si", 0.1666, 0.1667, 0.5243], ["Si", 0.3323, 0.5005, 0.5249], ["Si", 0.4989, 0.8338, 0.5245], ["Si", 0.5, 0.3332, 0.5242], ["Si", 0.6665, 0.6664, 0.5238], ["Si", 0.833, 0.0005, 0.524], ["Si", 0.6652, 0.1656, 0.5246], ["Si", 0.8323, 0.4998, 0.5245], ["Si", 0.9996, 0.8338, 0.5241], ["Si", 0.9995, 0.3342, 0.5246], ["C", 0.1667, 0.5, 0.511], ["C", 0.3333, 0.8333, 0.511], ["C", 0.1667, 1.0, 0.511], ["C", 0.3333, 0.3333, 0.511], ["C", 0.5, 0.6667, 0.511], ["C", 0.5, 0.1667, 0.511], ["C", 0.6667, 0.5, 0.511], ["C", 0.8333, 0.8333, 0.511], ["C", 0.6667, 1.0, 0.511], ["C", 0.8333, 0.3333, 0.511], ["C", 0.0, 0.6667, 0.511], ["C", 0.0, 0.1667, 0.511], ["Si", 0.1667, 0.5, 0.4711], ["Si", 0.3333, 0.8333, 0.4711], ["Si", 0.1667, 1.0, 0.4711], ["Si", 0.3333, 0.3333, 0.4711], ["Si", 0.5, 0.6667, 0.4711], ["Si", 0.5, 0.1667, 0.4711], ["Si", 0.6667, 0.5, 0.4711], ["Si", 0.8333, 0.8333, 0.4711], ["Si", 0.6667, 1.0, 0.4711], ["Si", 0.8333, 0.3333, 0.4711], ["Si", 0.0, 0.6667, 0.4711], ["Si", 0.0, 0.1667, 0.4711], ["C", 0.1667, 0.6667, 0.4578], ["C", 0.3333, 0.0, 0.4578], ["C", 0.1667, 0.1667, 0.4578], ["C", 0.3333, 0.5, 0.4578], ["C", 0.5, 0.8333, 0.4578], ["C", 0.5, 0.3333, 0.4578], ["C", 0.6667, 0.6667, 0.4578], ["C", 0.8333, 0.0, 0.4578], ["C", 0.6667, 0.1667, 0.4578], ["C", 0.8333, 0.5, 0.4578], ["C", 0.0, 0.8333, 0.4578], ["C", 0.0, 0.3333, 0.4578], ["Si", 0.1667, 0.6667, 0.4181], ["Si", 0.3333, 0.0, 0.4181], ["Si", 0.1667, 0.1667, 0.4181], ["Si", 0.3333, 0.5, 0.4181], ["Si", 0.5, 0.8333, 0.4181], ["Si", 0.5, 0.3333, 0.4181], ["Si", 0.6667, 0.6667, 0.4181], ["Si", 0.8333, 0.0, 0.4181], ["Si", 0.6667, 0.1667, 0.4181], ["Si", 0.8333, 0.5, 0.4181], ["Si", 0.0, 0.8333, 0.4181], ["Si", 0.0, 0.3333, 0.4181], ["C", 1.0, 0.5, 0.4049], ["C", 0.1667, 0.8333, 0.4049], ["C", 0.0, 0.0, 0.4049], ["C", 0.1667, 0.3333, 0.4049], ["C", 0.3333, 0.6667, 0.4049], ["C", 0.3333, 0.1667, 0.4049], ["C", 0.5, 0.5, 0.4049], ["C", 0.6667, 0.8333, 0.4049], ["C", 0.5, 1.0, 0.4049], ["C", 0.6667, 0.3333, 0.4049], ["C", 0.8333, 0.6667, 0.4049], ["C", 0.8333, 0.1667, 0.4049], ["Si", 1.0, 0.5, 0.3651], ["Si", 0.1667, 0.8333, 0.3651], ["Si", 0.0, 0.0, 0.3651], ["Si", 0.1667, 0.3333, 0.3651], ["Si", 0.3333, 0.6667, 0.3651], ["Si", 0.3333, 0.1667, 0.3651], ["Si", 0.5, 0.5, 0.3651], ["Si", 0.6667, 0.8333, 0.3651], ["Si", 0.5, 1.0, 0.3651], ["Si", 0.6667, 0.3333, 0.3651], ["Si", 0.8333, 0.6667, 0.3651], ["Si", 0.8333, 0.1667, 0.3651], ["C", 0.1667, 0.6667, 0.3518], ["C", 0.3333, 0.0, 0.3518], ["C", 0.1667, 0.1667, 0.3518], ["C", 0.3333, 0.5, 0.3518], ["C", 0.5, 0.8333, 0.3518], ["C", 0.5, 0.3333, 0.3518], ["C", 0.6667, 0.6667, 0.3518], ["C", 0.8333, 0.0, 0.3518], ["C", 0.6667, 0.1667, 0.3518], ["C", 0.8333, 0.5, 0.3518], ["C", 0.0, 0.8333, 0.3518], ["C", 0.0, 0.3333, 0.3518], ["H", 0.1667, 0.6667, 0.3292], ["H", 0.3333, 0.0, 0.3292], ["H", 0.1667, 0.1667, 0.3292], ["H", 0.3333, 0.5, 0.3292], ["H", 0.5, 0.8333, 0.3292], ["H", 0.5, 0.3333, 0.3292], ["H", 0.6667, 0.6667, 0.3292], ["H", 0.8333, 0.0, 0.3292], ["H", 0.6667, 0.1667, 0.3292], ["H", 0.8333, 0.5, 0.3292], ["H", 0.0, 0.8333, 0.3292], ["H", 0.0, 0.3333, 0.3292], ["Si", 0.0011, 0.5038, 0.0003], ["Si", 0.1646, 0.8362, 0.001], ["Si", 0.0034, 0.0033, 0.001], ["Si", 0.1683, 0.3439, 0.9985], ["Si", 0.3347, 0.6718, 0.0002], ["Si", 0.3356, 0.1754, 0.0019], ["Si", 0.5035, 0.5101, 0.9996], ["Si", 0.6703, 0.8397, 0.9989], ["Si", 0.4963, 0.0069, 0.9981], ["Si", 0.6709, 0.3376, 0.001], ["Si", 0.8354, 0.6686, 0.0012], ["Si", 0.8335, 0.1666, 0.0006], ["C", 0.1678, 0.6704, 0.0136], ["C", 0.3321, 0.0044, 0.0132], ["C", 0.1679, 0.175, 0.0127], ["C", 0.3351, 0.505, 0.0133], ["C", 0.5022, 0.8409, 0.0116], ["C", 0.5045, 0.3417, 0.013], ["C", 0.6697, 0.6734, 0.013], ["C", 0.8354, 0.0018, 0.0135], ["C", 0.6654, 0.1675, 0.0129], ["C", 0.8354, 0.5023, 0.0142], ["C", 0.0003, 0.8364, 0.0144], ["C", 0.9996, 0.3361, 0.0127], ["Si", 0.1668, 0.6671, 0.0531], ["Si", 0.3333, 0.0004, 0.0531], ["Si", 0.1667, 0.1686, 0.0529], ["Si", 0.3334, 0.5006, 0.0528], ["Si", 0.5006, 0.835, 0.0523], ["Si", 0.5011, 0.3353, 0.053], ["Si", 0.667, 0.6681, 0.0529], ["Si", 0.8333, 0.9997, 0.0531], ["Si", 0.6661, 0.1662, 0.0529], ["Si", 0.8338, 0.5002, 0.0534], ["Si", 0.9999, 0.8338, 0.0535], ["Si", 0.0002, 0.3339, 0.0528], ["C", 0.1667, 0.5, 0.0662], ["C", 0.3333, 0.8333, 0.0662], ["C", 0.1667, 1.0, 0.0662], ["C", 0.3333, 0.3333, 0.0662], ["C", 0.5, 0.6667, 0.0662], ["C", 0.5, 0.1667, 0.0662], ["C", 0.6667, 0.5, 0.0662], ["C", 0.8333, 0.8333, 0.0662], ["C", 0.6667, 1.0, 0.0662], ["C", 0.8333, 0.3333, 0.0662], ["C", 0.0, 0.6667, 0.0662], ["C", 0.0, 0.1667, 0.0662], ["Si", 0.1667, 0.5, 0.1061], ["Si", 0.3333, 0.8333, 0.1061], ["Si", 0.1667, 1.0, 0.1061], ["Si", 0.3333, 0.3333, 0.1061], ["Si", 0.5, 0.6667, 0.1061], ["Si", 0.5, 0.1667, 0.1061], ["Si", 0.6667, 0.5, 0.1061], ["Si", 0.8333, 0.8333, 0.1061], ["Si", 0.6667, 1.0, 0.1061], ["Si", 0.8333, 0.3333, 0.1061], ["Si", 0.0, 0.6667, 0.1061], ["Si", 0.0, 0.1667, 0.1061], ["C", 0.1667, 0.6667, 0.1193], ["C", 0.3333, 0.0, 0.1193], ["C", 0.1667, 0.1667, 0.1193], ["C", 0.3333, 0.5, 0.1193], ["C", 0.5, 0.8333, 0.1193], ["C", 0.5, 0.3333, 0.1193], ["C", 0.6667, 0.6667, 0.1193], ["C", 0.8333, 0.0, 0.1193], ["C", 0.6667, 0.1667, 0.1193], ["C", 0.8333, 0.5, 0.1193], ["C", 0.0, 0.8333, 0.1193], ["C", 0.0, 0.3333, 0.1193], ["Si", 0.1667, 0.6667, 0.1591], ["Si", 0.3333, 0.0, 0.1591], ["Si", 0.1667, 0.1667, 0.1591], ["Si", 0.3333, 0.5, 0.1591], ["Si", 0.5, 0.8333, 0.1591], ["Si", 0.5, 0.3333, 0.1591], ["Si", 0.6667, 0.6667, 0.1591], ["Si", 0.8333, 0.0, 0.1591], ["Si", 0.6667, 0.1667, 0.1591], ["Si", 0.8333, 0.5, 0.1591], ["Si", 0.0, 0.8333, 0.1591], ["Si", 0.0, 0.3333, 0.1591], ["C", 1.0, 0.5, 0.1722], ["C", 0.1667, 0.8333, 0.1722], ["C", 0.0, 0.0, 0.1722], ["C", 0.1667, 0.3333, 0.1722], ["C", 0.3333, 0.6667, 0.1722], ["C", 0.3333, 0.1667, 0.1722], ["C", 0.5, 0.5, 0.1722], ["C", 0.6667, 0.8333, 0.1722], ["C", 0.5, 1.0, 0.1722], ["C", 0.6667, 0.3333, 0.1722], ["C", 0.8333, 0.6667, 0.1722], ["C", 0.8333, 0.1667, 0.1722], ["Si", 1.0, 0.5, 0.2121], ["Si", 0.1667, 0.8333, 0.2121], ["Si", 0.0, 0.0, 0.2121], ["Si", 0.1667, 0.3333, 0.2121], ["Si", 0.3333, 0.6667, 0.2121], ["Si", 0.3333, 0.1667, 0.2121], ["Si", 0.5, 0.5, 0.2121], ["Si", 0.6667, 0.8333, 0.2121], ["Si", 0.5, 1.0, 0.2121], ["Si", 0.6667, 0.3333, 0.2121], ["Si", 0.8333, 0.6667, 0.2121], ["Si", 0.8333, 0.1667, 0.2121], ["C", 0.1667, 0.6667, 0.2254], ["C", 0.3333, 0.0, 0.2254], ["C", 0.1667, 0.1667, 0.2254], ["C", 0.3333, 0.5, 0.2254], ["C", 0.5, 0.8333, 0.2254], ["C", 0.5, 0.3333, 0.2254], ["C", 0.6667, 0.6667, 0.2254], ["C", 0.8333, 0.0, 0.2254], ["C", 0.6667, 0.1667, 0.2254], ["C", 0.8333, 0.5, 0.2254], ["C", 0.0, 0.8333, 0.2254], ["C", 0.0, 0.3333, 0.2254], ["H", 0.1667, 0.6667, 0.2479], ["H", 0.3333, 0.0, 0.2479], ["H", 0.1667, 0.1667, 0.2479], ["H", 0.3333, 0.5, 0.2479], ["H", 0.5, 0.8333, 0.2479], ["H", 0.5, 0.3333, 0.2479], ["H", 0.6667, 0.6667, 0.2479], ["H", 0.8333, 0.0, 0.2479], ["H", 0.6667, 0.1667, 0.2479], ["H", 0.8333, 0.5, 0.2479], ["H", 0.0, 0.8333, 0.2479], ["H", 0.0, 0.3333, 0.2479], ["O", 0.1442, 0.6646, 0.9235], ["O", 0.601, 0.1629, 0.8089], ["O", 0.1217, 0.6431, 0.8143], ["O", 0.3693, 0.5773, 0.9188], ["O", 0.6661, 0.6438, 0.9155], ["Ti", 0.9558, 0.4026, 0.7434], ["O", 0.4779, 0.9964, 0.6146], ["O", 0.9758, 0.5128, 0.6131], ["O", 0.82, 0.9648, 0.6526], ["O", 0.3035, 0.9363, 0.8371], ["O", 0.8576, 0.5264, 0.6592], ["O", 0.5103, 0.5034, 0.61], ["Ti", 0.0068, 0.2823, 0.6911], ["Ti", 0.2909, 0.0377, 0.7021], ["O", 0.6053, 0.8967, 0.7221], ["Ga", 0.3303, 0.4044, 0.7013], ["Ti", 0.5234, 0.3602, 0.8811], ["O", 0.1403, 0.3061, 0.6115], ["O", 0.7408, 0.1835, 0.9187], ["O", 0.9573, 0.3147, 0.6542], ["Ti", 0.5653, 0.2871, 0.6937], ["O", 0.3671, 0.3818, 0.8804], ["O", 0.9093, 0.3693, 0.7069], ["Ti", 0.2988, 0.5077, 0.8772], ["O", 0.9005, 0.9357, 0.7515], ["Ti", 0.4023, 0.1166, 0.9403], ["Ti", 0.9888, 0.1657, 0.6322], ["O", 0.9935, 0.7202, 0.8686], ["O", 0.465, 0.8013, 0.6678], ["Ti", 0.1838, 0.7354, 0.7757], ["O", 0.3113, 0.4464, 0.6652], ["O", 0.5419, 0.2805, 0.9174], ["O", 0.6729, 0.8465, 0.9637], ["O", 0.6652, 0.0425, 0.7656], ["O", 0.3327, 0.6698, 0.9658], ["Ti", 0.732, 0.3369, 0.9304], ["O", 0.0723, 0.8174, 0.7736], ["O", 0.3565, 0.0215, 0.6645], ["O", 0.1903, 0.4294, 0.8451], ["O", 0.6639, 0.8208, 0.6095], ["O", 0.1678, 0.717, 0.6584], ["O", 0.4953, 0.1089, 0.718], ["Ti", 0.1533, 0.7623, 0.8462], ["Ga", 0.8131, 0.6404, 0.6892], ["O", 0.1138, 0.4354, 0.9025], ["O", 0.2381, 0.0501, 0.9202], ["Ga", 0.499, 0.9685, 0.7416], ["O", 0.15, 0.8228, 0.6115], ["O", 0.0935, 0.9992, 0.7057], ["O", 0.37, 0.8536, 0.7685], ["O", 0.6716, 0.4631, 0.704], ["O", 0.4782, 0.0239, 0.9634], ["O", 0.6593, 0.23, 0.6636], ["Ti", 0.8062, 0.025, 0.7416], ["O", 0.4981, 0.2119, 0.8602], ["Ti", 0.5727, 0.7532, 0.6947], ["Ti", 0.5007, 0.0701, 0.8393], ["Ti", 0.8175, 0.356, 0.6414], ["O", 0.6869, 0.5183, 0.8699], ["Ti", 0.7608, 0.2194, 0.7853], ["O", 0.8276, 0.1466, 0.9667], ["O", 0.9316, 0.6924, 0.721], ["O", 0.9221, 0.0526, 0.9178], ["O", 0.8685, 0.5122, 0.9149], ["O", 0.9583, 0.8018, 0.9193], ["O", 0.8503, 0.6588, 0.9674], ["O", 0.3721, 0.2511, 0.7062], ["O", 0.9357, 0.7962, 0.661], ["Ti", 0.3531, 0.8178, 0.6425], ["Ti", 0.7617, 0.0344, 0.9347], ["O", 0.5911, 0.9828, 0.8568], ["Ti", 0.5522, 0.6736, 0.9375], ["Ti", 0.0359, 0.5468, 0.8905], ["Ti", 0.9335, 0.97, 0.6836], ["O", 0.9846, 0.0072, 0.611], ["O", 0.9175, 0.221, 0.7563], ["Ti", 0.2018, 0.5294, 0.9405], ["O", 0.4943, 0.3232, 0.6577], ["O", 0.6324, 0.6533, 0.6598], ["Ti", 0.0452, 0.9902, 0.9299], ["O", 0.228, 0.898, 0.7272], ["O", 0.47, 0.5914, 0.7127], ["O", 0.3469, 0.1898, 0.9674], ["O", 0.0098, 0.5158, 0.9655], ["O", 0.8811, 0.0932, 0.7053], ["O", 0.1709, 0.373, 0.9643], ["O", 0.9381, 0.4404, 0.8591], ["Ti", 0.4758, 0.1654, 0.6373], ["O", 0.148, 0.8284, 0.9665], ["O", 0.7738, 0.8048, 0.7007], ["Ti", 0.8139, 0.6945, 0.886], ["Ti", 0.043, 0.4436, 0.8295], ["O", 0.8401, 0.6871, 0.6113], ["Ti", 0.0156, 0.6913, 0.6383], ["Ti", 0.7708, 0.7909, 0.635], ["O", 0.3356, 0.6922, 0.6133], ["Ti", 0.6134, 0.8444, 0.8747], ["O", 0.35, 0.1684, 0.6114], ["O", 0.6826, 0.335, 0.9665], ["O", 0.7779, 0.8244, 0.8699], ["O", 0.7975, 0.3746, 0.7644], ["O", 0.1118, 0.5692, 0.7563], ["O", 0.0671, 0.1613, 0.6668], ["Ga", 0.4662, 0.4788, 0.6462], ["O", 0.0159, 0.0021, 0.9667], ["O", 0.662, 0.3151, 0.6125], ["O", 0.1526, 0.3604, 0.7156], ["O", 0.9155, 0.2905, 0.8101], ["Ti", 0.0255, 0.8576, 0.7384], ["O", 0.4649, 0.6724, 0.8656], ["O", 0.5141, 0.5372, 0.9656], ["Ti", 0.0045, 0.6816, 0.945], ["O", 0.8335, 0.1752, 0.6116], ["O", 0.611, 0.871, 0.9134], ["O", 0.2108, 0.6694, 0.8697]]}, "structure_after_r2scan": {"lattice_angstrom": [[9.228, 5.328, 0.0], [-9.228, 5.328, 0.0], [0.0, 0.0, 47.48]], "sites_fractional": [["Si", 0.9973, 0.4993, 0.5775], ["Si", 0.1614, 0.8301, 0.5765], ["Si", 0.9972, 0.9972, 0.5757], ["Si", 0.1623, 0.3278, 0.5772], ["Si", 0.3323, 0.6681, 0.5787], ["Si", 0.3342, 0.1641, 0.5769], ["Si", 0.4949, 0.4953, 0.5777], ["Si", 0.6645, 0.8291, 0.5757], ["Si", 0.4961, 0.9954, 0.5784], ["Si", 0.665, 0.3292, 0.5775], ["Si", 0.8298, 0.6649, 0.5764], ["Si", 0.8303, 0.1648, 0.5768], ["C", 0.1648, 0.6643, 0.5644], ["C", 0.3309, 0.9961, 0.5643], ["C", 0.1672, 0.1642, 0.5639], ["C", 0.329, 0.4985, 0.5653], ["C", 0.4983, 0.832, 0.5644], ["C", 0.4997, 0.3315, 0.5641], ["C", 0.6624, 0.6616, 0.5634], ["C", 0.8307, 0.9988, 0.5634], ["C", 0.6626, 0.1622, 0.5644], ["C", 0.8304, 0.4974, 0.5643], ["C", 0.9967, 0.831, 0.5631], ["C", 0.9977, 0.3326, 0.5642], ["Si", 0.1664, 0.6658, 0.5245], ["Si", 0.3331, 0.9992, 0.5244], ["Si", 0.1672, 0.1663, 0.5242], ["Si", 0.3323, 0.5, 0.5248], ["Si", 0.4995, 0.8333, 0.5244], ["Si", 0.5003, 0.3332, 0.5244], ["Si", 0.6658, 0.6653, 0.524], ["Si", 0.8326, 0.9999, 0.5239], ["Si", 0.6656, 0.1653, 0.5244], ["Si", 0.8325, 0.4993, 0.5243], ["Si", 0.9994, 0.833, 0.5238], ["Si", 0.9998, 0.3336, 0.5244], ["C", 0.1667, 0.5, 0.511], ["C", 0.3333, 0.8333, 0.511], ["C", 0.1667, 1.0, 0.511], ["C", 0.3333, 0.3333, 0.511], ["C", 0.5, 0.6667, 0.511], ["C", 0.5, 0.1667, 0.511], ["C", 0.6667, 0.5, 0.511], ["C", 0.8333, 0.8333, 0.511], ["C", 0.6667, 1.0, 0.511], ["C", 0.8333, 0.3333, 0.511], ["C", 0.0, 0.6667, 0.511], ["C", 0.0, 0.1667, 0.511], ["Si", 0.1667, 0.5, 0.4711], ["Si", 0.3333, 0.8333, 0.4711], ["Si", 0.1667, 1.0, 0.4711], ["Si", 0.3333, 0.3333, 0.4711], ["Si", 0.5, 0.6667, 0.4711], ["Si", 0.5, 0.1667, 0.4711], ["Si", 0.6667, 0.5, 0.4711], ["Si", 0.8333, 0.8333, 0.4711], ["Si", 0.6667, 1.0, 0.4711], ["Si", 0.8333, 0.3333, 0.4711], ["Si", 0.0, 0.6667, 0.4711], ["Si", 0.0, 0.1667, 0.4711], ["C", 0.1667, 0.6667, 0.4578], ["C", 0.3333, 0.0, 0.4578], ["C", 0.1667, 0.1667, 0.4578], ["C", 0.3333, 0.5, 0.4578], ["C", 0.5, 0.8333, 0.4578], ["C", 0.5, 0.3333, 0.4578], ["C", 0.6667, 0.6667, 0.4578], ["C", 0.8333, 0.0, 0.4578], ["C", 0.6667, 0.1667, 0.4578], ["C", 0.8333, 0.5, 0.4578], ["C", 0.0, 0.8333, 0.4578], ["C", 0.0, 0.3333, 0.4578], ["Si", 0.1667, 0.6667, 0.4181], ["Si", 0.3333, 0.0, 0.4181], ["Si", 0.1667, 0.1667, 0.4181], ["Si", 0.3333, 0.5, 0.4181], ["Si", 0.5, 0.8333, 0.4181], ["Si", 0.5, 0.3333, 0.4181], ["Si", 0.6667, 0.6667, 0.4181], ["Si", 0.8333, 0.0, 0.4181], ["Si", 0.6667, 0.1667, 0.4181], ["Si", 0.8333, 0.5, 0.4181], ["Si", 0.0, 0.8333, 0.4181], ["Si", 0.0, 0.3333, 0.4181], ["C", 1.0, 0.5, 0.4049], ["C", 0.1667, 0.8333, 0.4049], ["C", 0.0, 0.0, 0.4049], ["C", 0.1667, 0.3333, 0.4049], ["C", 0.3333, 0.6667, 0.4049], ["C", 0.3333, 0.1667, 0.4049], ["C", 0.5, 0.5, 0.4049], ["C", 0.6667, 0.8333, 0.4049], ["C", 0.5, 1.0, 0.4049], ["C", 0.6667, 0.3333, 0.4049], ["C", 0.8333, 0.6667, 0.4049], ["C", 0.8333, 0.1667, 0.4049], ["Si", 1.0, 0.5, 0.3651], ["Si", 0.1667, 0.8333, 0.3651], ["Si", 0.0, 0.0, 0.3651], ["Si", 0.1667, 0.3333, 0.3651], ["Si", 0.3333, 0.6667, 0.3651], ["Si", 0.3333, 0.1667, 0.3651], ["Si", 0.5, 0.5, 0.3651], ["Si", 0.6667, 0.8333, 0.3651], ["Si", 0.5, 1.0, 0.3651], ["Si", 0.6667, 0.3333, 0.3651], ["Si", 0.8333, 0.6667, 0.3651], ["Si", 0.8333, 0.1667, 0.3651], ["C", 0.1667, 0.6667, 0.3518], ["C", 0.3333, 0.0, 0.3518], ["C", 0.1667, 0.1667, 0.3518], ["C", 0.3333, 0.5, 0.3518], ["C", 0.5, 0.8333, 0.3518], ["C", 0.5, 0.3333, 0.3518], ["C", 0.6667, 0.6667, 0.3518], ["C", 0.8333, 0.0, 0.3518], ["C", 0.6667, 0.1667, 0.3518], ["C", 0.8333, 0.5, 0.3518], ["C", 0.0, 0.8333, 0.3518], ["C", 0.0, 0.3333, 0.3518], ["H", 0.1667, 0.6667, 0.3292], ["H", 0.3333, 0.0, 0.3292], ["H", 0.1667, 0.1667, 0.3292], ["H", 0.3333, 0.5, 0.3292], ["H", 0.5, 0.8333, 0.3292], ["H", 0.5, 0.3333, 0.3292], ["H", 0.6667, 0.6667, 0.3292], ["H", 0.8333, 0.0, 0.3292], ["H", 0.6667, 0.1667, 0.3292], ["H", 0.8333, 0.5, 0.3292], ["H", 0.0, 0.8333, 0.3292], ["H", 0.0, 0.3333, 0.3292], ["Si", 0.9968, 0.4968, 0.0008], ["Si", 0.165, 0.8322, 0.0006], ["Si", 0.0057, 0.001, 0.0007], ["Si", 0.1707, 0.3414, 0.9987], ["Si", 0.3365, 0.6689, 0.0003], ["Si", 0.3372, 0.1736, 0.0014], ["Si", 0.5067, 0.5076, 0.9998], ["Si", 0.673, 0.8377, 0.9988], ["Si", 0.4983, 0.0039, 0.9987], ["Si", 0.6693, 0.3336, 0.0011], ["Si", 0.8371, 0.666, 0.0008], ["Si", 0.834, 0.1672, 0.9998], ["C", 0.167, 0.6659, 0.013], ["C", 0.3324, 0.0016, 0.0128], ["C", 0.1692, 0.1725, 0.0126], ["C", 0.3375, 0.503, 0.0132], ["C", 0.504, 0.8382, 0.0116], ["C", 0.5046, 0.339, 0.0133], ["C", 0.6722, 0.672, 0.013], ["C", 0.8377, 0.0026, 0.0125], ["C", 0.6668, 0.1654, 0.0133], ["C", 0.8337, 0.4993, 0.0144], ["C", 0.0015, 0.8341, 0.0141], ["C", 0.0009, 0.333, 0.0129], ["Si", 0.1664, 0.6662, 0.0529], ["Si", 0.333, 0.9999, 0.0529], ["Si", 0.167, 0.1681, 0.0528], ["Si", 0.3339, 0.5001, 0.0528], ["Si", 0.501, 0.8346, 0.0523], ["Si", 0.5011, 0.3349, 0.0531], ["Si", 0.6677, 0.6678, 0.0528], ["Si", 0.8338, 0.0001, 0.0527], ["Si", 0.6664, 0.1659, 0.053], ["Si", 0.8331, 0.4996, 0.0535], ["Si", 0.0, 0.8332, 0.0534], ["Si", 0.0001, 0.3331, 0.0528], ["C", 0.1667, 0.5, 0.0662], ["C", 0.3333, 0.8333, 0.0662], ["C", 0.1667, 1.0, 0.0662], ["C", 0.3333, 0.3333, 0.0662], ["C", 0.5, 0.6667, 0.0662], ["C", 0.5, 0.1667, 0.0662], ["C", 0.6667, 0.5, 0.0662], ["C", 0.8333, 0.8333, 0.0662], ["C", 0.6667, 1.0, 0.0662], ["C", 0.8333, 0.3333, 0.0662], ["C", 0.0, 0.6667, 0.0662], ["C", 0.0, 0.1667, 0.0662], ["Si", 0.1667, 0.5, 0.1061], ["Si", 0.3333, 0.8333, 0.1061], ["Si", 0.1667, 1.0, 0.1061], ["Si", 0.3333, 0.3333, 0.1061], ["Si", 0.5, 0.6667, 0.1061], ["Si", 0.5, 0.1667, 0.1061], ["Si", 0.6667, 0.5, 0.1061], ["Si", 0.8333, 0.8333, 0.1061], ["Si", 0.6667, 1.0, 0.1061], ["Si", 0.8333, 0.3333, 0.1061], ["Si", 0.0, 0.6667, 0.1061], ["Si", 0.0, 0.1667, 0.1061], ["C", 0.1667, 0.6667, 0.1193], ["C", 0.3333, 0.0, 0.1193], ["C", 0.1667, 0.1667, 0.1193], ["C", 0.3333, 0.5, 0.1193], ["C", 0.5, 0.8333, 0.1193], ["C", 0.5, 0.3333, 0.1193], ["C", 0.6667, 0.6667, 0.1193], ["C", 0.8333, 0.0, 0.1193], ["C", 0.6667, 0.1667, 0.1193], ["C", 0.8333, 0.5, 0.1193], ["C", 0.0, 0.8333, 0.1193], ["C", 0.0, 0.3333, 0.1193], ["Si", 0.1667, 0.6667, 0.1591], ["Si", 0.3333, 0.0, 0.1591], ["Si", 0.1667, 0.1667, 0.1591], ["Si", 0.3333, 0.5, 0.1591], ["Si", 0.5, 0.8333, 0.1591], ["Si", 0.5, 0.3333, 0.1591], ["Si", 0.6667, 0.6667, 0.1591], ["Si", 0.8333, 0.0, 0.1591], ["Si", 0.6667, 0.1667, 0.1591], ["Si", 0.8333, 0.5, 0.1591], ["Si", 0.0, 0.8333, 0.1591], ["Si", 0.0, 0.3333, 0.1591], ["C", 1.0, 0.5, 0.1722], ["C", 0.1667, 0.8333, 0.1722], ["C", 0.0, 0.0, 0.1722], ["C", 0.1667, 0.3333, 0.1722], ["C", 0.3333, 0.6667, 0.1722], ["C", 0.3333, 0.1667, 0.1722], ["C", 0.5, 0.5, 0.1722], ["C", 0.6667, 0.8333, 0.1722], ["C", 0.5, 1.0, 0.1722], ["C", 0.6667, 0.3333, 0.1722], ["C", 0.8333, 0.6667, 0.1722], ["C", 0.8333, 0.1667, 0.1722], ["Si", 1.0, 0.5, 0.2121], ["Si", 0.1667, 0.8333, 0.2121], ["Si", 0.0, 0.0, 0.2121], ["Si", 0.1667, 0.3333, 0.2121], ["Si", 0.3333, 0.6667, 0.2121], ["Si", 0.3333, 0.1667, 0.2121], ["Si", 0.5, 0.5, 0.2121], ["Si", 0.6667, 0.8333, 0.2121], ["Si", 0.5, 1.0, 0.2121], ["Si", 0.6667, 0.3333, 0.2121], ["Si", 0.8333, 0.6667, 0.2121], ["Si", 0.8333, 0.1667, 0.2121], ["C", 0.1667, 0.6667, 0.2254], ["C", 0.3333, 0.0, 0.2254], ["C", 0.1667, 0.1667, 0.2254], ["C", 0.3333, 0.5, 0.2254], ["C", 0.5, 0.8333, 0.2254], ["C", 0.5, 0.3333, 0.2254], ["C", 0.6667, 0.6667, 0.2254], ["C", 0.8333, 0.0, 0.2254], ["C", 0.6667, 0.1667, 0.2254], ["C", 0.8333, 0.5, 0.2254], ["C", 0.0, 0.8333, 0.2254], ["C", 0.0, 0.3333, 0.2254], ["H", 0.1667, 0.6667, 0.2479], ["H", 0.3333, 0.0, 0.2479], ["H", 0.1667, 0.1667, 0.2479], ["H", 0.3333, 0.5, 0.2479], ["H", 0.5, 0.8333, 0.2479], ["H", 0.5, 0.3333, 0.2479], ["H", 0.6667, 0.6667, 0.2479], ["H", 0.8333, 0.0, 0.2479], ["H", 0.6667, 0.1667, 0.2479], ["H", 0.8333, 0.5, 0.2479], ["H", 0.0, 0.8333, 0.2479], ["H", 0.0, 0.3333, 0.2479], ["O", 0.1548, 0.6384, 0.9256], ["O", 0.6527, 0.1448, 0.8084], ["O", 0.1622, 0.6215, 0.816], ["O", 0.4085, 0.5813, 0.9191], ["O", 0.7002, 0.6358, 0.9148], ["Ti", 0.0357, 0.3716, 0.7429], ["O", 0.4869, 0.9947, 0.6139], ["O", 0.9848, 0.5038, 0.6125], ["O", 0.8285, 0.9485, 0.6535], ["O", 0.3496, 0.9121, 0.8359], ["O", 0.8768, 0.5117, 0.659], ["O", 0.4871, 0.4878, 0.6114], ["Ti", 0.0774, 0.2845, 0.6879], ["Ti", 0.3173, 0.026, 0.7007], ["O", 0.6396, 0.8885, 0.7197], ["Ga", 0.3637, 0.3895, 0.7077], ["Ti", 0.565, 0.3371, 0.8823], ["O", 0.1408, 0.298, 0.6113], ["O", 0.775, 0.168, 0.9153], ["O", 0.9696, 0.2944, 0.6558], ["Ti", 0.5903, 0.2741, 0.6933], ["O", 0.4126, 0.3687, 0.8837], ["O", 0.9814, 0.3662, 0.7073], ["Ti", 0.3391, 0.49, 0.8786], ["O", 0.9367, 0.9072, 0.7489], ["Ti", 0.4327, 0.1296, 0.9417], ["Ti", 0.9918, 0.1511, 0.631], ["O", 0.03, 0.6906, 0.8697], ["O", 0.477, 0.7882, 0.668], ["Ti", 0.2274, 0.7099, 0.7769], ["O", 0.2963, 0.408, 0.6719], ["O", 0.5849, 0.2637, 0.9177], ["O", 0.6879, 0.8459, 0.9636], ["O", 0.7053, 0.0293, 0.7629], ["O", 0.3389, 0.6669, 0.9661], ["Ti", 0.7843, 0.3138, 0.9375], ["O", 0.1066, 0.7774, 0.7713], ["O", 0.3804, 0.0117, 0.6632], ["O", 0.2341, 0.4089, 0.8466], ["O", 0.6674, 0.8159, 0.6099], ["O", 0.1829, 0.7156, 0.6575], ["O", 0.5331, 0.1002, 0.716], ["Ti", 0.1973, 0.7438, 0.8473], ["Ga", 0.8396, 0.6256, 0.6895], ["O", 0.1545, 0.4247, 0.9028], ["O", 0.2659, 0.0443, 0.921], ["Ga", 0.5368, 0.9615, 0.7403], ["O", 0.1469, 0.8182, 0.6107], ["O", 0.1204, 0.975, 0.7022], ["O", 0.4073, 0.8401, 0.7669], ["O", 0.6951, 0.4509, 0.7041], ["O", 0.4838, 0.0186, 0.9638], ["O", 0.6755, 0.2246, 0.6622], ["Ti", 0.8455, 0.0033, 0.7397], ["O", 0.538, 0.192, 0.8596], ["Ti", 0.5925, 0.7398, 0.6937], ["Ti", 0.5484, 0.055, 0.8382], ["Ti", 0.8368, 0.3434, 0.6403], ["O", 0.7236, 0.4987, 0.8702], ["Ti", 0.8187, 0.2011, 0.7841], ["O", 0.8281, 0.1658, 0.9649], ["O", 0.972, 0.6776, 0.718], ["O", 0.9554, 0.0413, 0.9169], ["O", 0.8877, 0.4808, 0.9159], ["O", 0.9867, 0.7876, 0.9182], ["O", 0.8559, 0.6572, 0.9669], ["O", 0.3979, 0.2346, 0.7084], ["O", 0.9426, 0.7775, 0.6595], ["Ti", 0.3709, 0.8178, 0.643], ["Ti", 0.7942, 0.0269, 0.933], ["O", 0.6378, 0.9642, 0.855], ["Ti", 0.5908, 0.6707, 0.9372], ["Ti", 0.0625, 0.5288, 0.8911], ["Ti", 0.9568, 0.9544, 0.6819], ["O", 0.9856, 0.9984, 0.6099], ["O", 0.9653, 0.1818, 0.7587], ["Ti", 0.2375, 0.5251, 0.9394], ["O", 0.4997, 0.313, 0.6587], ["O", 0.6199, 0.6351, 0.6587], ["Ti", 0.0734, 0.9757, 0.9312], ["O", 0.2678, 0.8935, 0.7266], ["O", 0.4944, 0.5798, 0.7134], ["O", 0.3529, 0.1918, 0.967], ["O", 0.9801, 0.4867, 0.966], ["O", 0.9307, 0.0877, 0.705], ["O", 0.1779, 0.3681, 0.9643], ["O", 0.9747, 0.41, 0.8607], ["Ti", 0.4893, 0.1644, 0.6354], ["O", 0.1475, 0.8157, 0.9659], ["O", 0.7913, 0.7824, 0.699], ["Ti", 0.8468, 0.6754, 0.8854], ["Ti", 0.0854, 0.4217, 0.8313], ["O", 0.8354, 0.674, 0.6111], ["Ti", 0.0279, 0.6821, 0.6372], ["Ti", 0.7654, 0.7723, 0.6351], ["O", 0.3413, 0.6923, 0.6131], ["Ti", 0.6551, 0.8257, 0.8734], ["O", 0.3564, 0.1645, 0.6114], ["O", 0.6718, 0.3215, 0.9667], ["O", 0.8178, 0.8052, 0.8676], ["O", 0.8699, 0.3546, 0.7633], ["O", 0.1736, 0.5453, 0.7579], ["O", 0.0881, 0.1385, 0.6633], ["Ga", 0.4507, 0.4543, 0.6479], ["O", 0.0201, 0.9962, 0.9664], ["O", 0.6669, 0.3107, 0.6124], ["O", 0.1826, 0.3289, 0.7223], ["O", 0.9698, 0.2705, 0.8108], ["Ti", 0.0646, 0.8357, 0.7372], ["O", 0.5041, 0.6546, 0.8656], ["O", 0.5269, 0.5337, 0.9656], ["Ti", 0.0063, 0.6614, 0.9456], ["O", 0.8388, 0.1742, 0.6117], ["O", 0.6548, 0.8647, 0.912], ["O", 0.2483, 0.6488, 0.871]]}, "definitions": "The barrier for holes is the channel's valence edge less the insulator's, and that for electrons is the insulator's conduction edge less the channel's. By our own rule, the glass's valence edge passes over one filled level for every 20 anions, which in oxides usually puts it 0.2 to 0.7 eV under the highest, and with nitrogen can put it further. Its conduction edge passes over up to as many empty levels that are spread over fewer than ten atoms.", "run_times": ["r²SCAN and HSE06 on the channel's crystal (8 atoms): 8 s on 16 vCPUs (Intel Xeon).", "melt, quench and vibrations of the glass with PET-MAD, 6 runs (106 atoms): 951 to 2,328 s each on 4 vCPUs (AMD EPYC, Intel Xeon).", "r²SCAN relaxation of the glass in the DFT code, 6 runs (106 atoms): 289 to 1,192 s each on 16 vCPUs (AMD EPYC, Intel Xeon).", "levels of the glass in the DFT code, once with HSE06 and twice with dielectric-dependent PBE0, 6 runs (106 atoms): 273 to 682 s each on 16 vCPUs (AMD EPYC, Intel Xeon).", "melt and quench of the insulator on the channel with PET-MAD, 10 runs (283 atoms): 1,093 to 3,606 s each on 16 vCPUs (AMD EPYC).", "r²SCAN relaxation of the stack in the DFT code, 10 runs (379 atoms): 223 to 860 s each on 16 vCPUs (Intel Xeon)."]}